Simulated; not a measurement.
{"material": "amorphous Hf₀.₉Y₀.₁O₁.₆₇N₀.₁₉ on 4H-SiC", "family": "amorphous insulators on GaN and silicon carbide", "design": {"channel": "4H-SiC", "host": "Hf", "guest": "Y", "share": 0.1, "nitrogen": 0.1}, "what": "one cell of amorphous Hf₀.₉Y₀.₁O₁.₆₇N₀.₁₉", "formula": "Hf32Y3N7O58", "method": "Quenched from the melt with the learned potential PET-MAD, which also gave the vibrations, and relaxed with its cell in r²SCAN (our DFT code). The gap with vibrations is from one snapshot, so its difference from the gap at rest is noisy. A gap is at Γ. It passes over one filled level for every 20 anions, and up to as many empty ones that are spread over fewer than ten atoms. The optical permittivity is from r²SCAN in VASP.", "check_against_measurements": {"summary": "Barriers for holes were compared with 18 photoemission values from three groups, mostly of simple oxides on GaN. A change of insulator within one group's values was 0.63 eV off, against 1.03 eV for predicting no change, but among the metal oxides alone it was hardly better than predicting no change. Barriers for electrons failed the same check (1.6 eV off, no better than no change), and oxynitrides, the interface's own dipole and the other properties are unchecked.", "properties": {"barrier for holes": {"bar": "missed, with an error in a change of 0.63 eV, where 0.5 was allowed and predicting no change gives 1.03", "least_change_taken_as_resolved": "0.65 eV"}}, "failed": {"barrier for electrons": "an error in a change of 1.63 eV, against a bar of 0.50 and 1.60 for predicting no change"}}, "known_limit": "Against 12 measured cases on GaN and SiC, ten of this method's conduction edges were within about 0.8 eV, as often high as low. MgO's was about 3 eV too low, and that of an oxide of Al and Ti 1.5 eV too high. So a change in the barrier for electrons between insulators was no better than predicting none.", "caveats": ["By our own rule, a cell is partly crystallised if its cations' strongest Bragg peak is over half a perfect crystal's. Glassy ones have 0.15 to 0.4 of it, and some lie between.", "The hybrid's gaps of these glasses can miss those of real films by about 2 eV either way. Silica's is 9.9 eV against a measured 8.9 (Afanas'ev and Stesmans, 2000), and MgO's barriers on GaN are 2.3 eV for holes and 0.1 for electrons, against a measured 1.2 and 2.8 (Supardan and colleagues, 2019)."], "quench_ps": 14.1, "partly_crystallised": false, "density_g_cm3": 8.747, "optical_permittivity_zz": 4.428, "gap_ev": {"r2scan": 3.837, "hse06": 4.745, "dielectric_dependent_pbe0": 5.295, "dielectric_dependent_pbe0_with_vibrations": 5.29}, "cations": {"Hf": {"anions_around": 6.188, "median_bond_angstrom": 2.109}, "Y": {"anions_around": 6.333, "median_bond_angstrom": 2.285}}, "largest_force_left_ev_angstrom": 0.05, "structure_from_learned_potential": {"lattice_angstrom": [[10.98, 0.0, 0.0], [0.0, 10.98, 0.0], [0.0, 0.0, 10.98]], "sites_fractional": [["Hf", 0.0563, 0.4564, 0.1972], ["O", 0.7707, 0.6168, 0.8812], ["N", 0.225, 0.5495, 0.1852], ["O", 0.2345, 0.3822, 0.8997], ["Hf", 0.0909, 0.3512, 0.7872], ["Hf", 0.8627, 0.4982, 0.0047], ["Hf", 0.6146, 0.9406, 0.2989], ["Hf", 0.3219, 0.487, 0.3406], ["O", 0.8525, 0.2643, 0.4077], ["O", 0.5377, 0.3884, 0.7174], ["O", 0.0364, 0.9609, 0.8835], ["Hf", 0.089, 0.8898, 0.7201], ["O", 0.9888, 0.1408, 0.2051], ["O", 0.9684, 0.4786, 0.7625], ["O", 0.1627, 0.3294, 0.2525], ["Hf", 0.8108, 0.2141, 0.835], ["Hf", 0.9354, 0.1574, 0.5262], ["N", 0.1778, 0.718, 0.0044], ["Hf", 0.0054, 0.7751, 0.9885], ["Y", 0.643, 0.8774, 0.7977], ["O", 0.3337, 0.3197, 0.4303], ["O", 0.93, 0.6876, 0.5543], ["O", 0.5816, 0.3023, 0.4743], ["O", 0.9982, 0.7436, 0.8013], ["Y", 0.6335, 0.7083, 0.0526], ["Hf", 0.4659, 0.2228, 0.3383], ["O", 0.3325, 0.8856, 0.0716], ["O", 0.6679, 0.5807, 0.4197], ["Hf", 0.6136, 0.5106, 0.8417], ["Hf", 0.0771, 0.6822, 0.4319], ["Hf", 0.8367, 0.8522, 0.525], ["O", 0.9913, 0.55, 0.3396], ["O", 0.7046, 0.0721, 0.8484], ["O", 0.5445, 0.1857, 0.0049], ["Hf", 0.2792, 0.9075, 0.4394], ["Hf", 0.3812, 0.0641, 0.0362], ["O", 0.1611, 0.7775, 0.5794], ["Hf", 0.9491, 0.9589, 0.2751], ["O", 0.6443, 0.759, 0.2448], ["N", 0.3372, 0.1439, 0.866], ["Hf", 0.6002, 0.1509, 0.5848], ["O", 0.7092, 0.8768, 0.9859], ["O", 0.466, 0.9342, 0.888], ["O", 0.3682, 0.1717, 0.1891], ["O", 0.7434, 0.3704, 0.8863], ["Hf", 0.3059, 0.6469, 0.6159], ["Hf", 0.1854, 0.1499, 0.2644], ["O", 0.7777, 0.1922, 0.6469], ["O", 0.2485, 0.3523, 0.6758], ["N", 0.8669, 0.4065, 0.1703], ["O", 0.7654, 0.0167, 0.2111], ["O", 0.2629, 0.876, 0.7864], ["Hf", 0.8676, 0.6289, 0.7188], ["O", 0.6634, 0.8443, 0.4617], ["O", 0.4209, 0.6369, 0.29], ["Hf", 0.6793, 0.05, 0.0384], ["Hf", 0.525, 0.7116, 0.4204], ["O", 0.7755, 0.7945, 0.686], ["O", 0.9601, 0.9708, 0.6193], ["O", 0.4348, 0.8713, 0.3355], ["O", 0.5747, 0.083, 0.4161], ["N", 0.888, 0.6611, 0.0888], ["O", 0.3197, 0.0955, 0.4011], ["O", 0.0552, 0.2277, 0.6538], ["O", 0.5489, 0.9938, 0.6616], ["O", 0.6546, 0.5053, 0.0543], ["Hf", 0.3768, 0.0199, 0.7387], ["O", 0.8547, 0.0168, 0.4282], ["Hf", 0.824, 0.2401, 0.2339], ["Hf", 0.3821, 0.3115, 0.8019], ["O", 0.5438, 0.6945, 0.8558], ["Hf", 0.3599, 0.7756, 0.9102], ["N", 0.4447, 0.5618, 0.5213], ["Hf", 0.0196, 0.0873, 0.0143], ["O", 0.3957, 0.7948, 0.5504], ["O", 0.4212, 0.186, 0.6386], ["O", 0.9148, 0.7925, 0.3538], ["Hf", 0.2986, 0.7385, 0.1846], ["O", 0.2039, 0.5557, 0.4834], ["O", 0.0953, 0.1931, 0.4349], ["Hf", 0.2441, 0.5434, 0.9968], ["O", 0.6393, 0.2455, 0.2193], ["O", 0.187, 0.0979, 0.0782], ["O", 0.993, 0.2251, 0.8827], ["O", 0.0515, 0.4745, 0.0072], ["O", 0.4072, 0.6495, 0.0429], ["O", 0.9793, 0.9213, 0.0996], ["O", 0.4659, 0.4199, 0.9366], ["Hf", 0.5962, 0.4663, 0.5468], ["O", 0.1181, 0.9872, 0.3354], ["O", 0.453, 0.3922, 0.2382], ["Hf", 0.5521, 0.3527, 0.0906], ["O", 0.7089, 0.5373, 0.6742], ["O", 0.2297, 0.0227, 0.6093], ["N", 0.1959, 0.7773, 0.3318], ["Y", 0.8127, 0.6177, 0.2811], ["O", 0.3054, 0.6232, 0.7979], ["O", 0.536, 0.9937, 0.1421], ["Hf", 0.2337, 0.2089, 0.5516], ["O", 0.8308, 0.1607, 0.0274]]}, "structure_after_r2scan": {"lattice_angstrom": [[10.837, -0.003, 0.239], [-0.003, 10.965, -0.128], [0.239, -0.128, 11.196]], "sites_fractional": [["Hf", 0.0546, 0.4494, 0.1991], ["O", 0.7676, 0.6163, 0.8789], ["N", 0.2169, 0.5541, 0.1877], ["O", 0.2367, 0.3909, 0.896], ["Hf", 0.0819, 0.3594, 0.8035], ["Hf", 0.8647, 0.4971, 0.9965], ["Hf", 0.6115, 0.9296, 0.2889], ["Hf", 0.3108, 0.4764, 0.3274], ["O", 0.8487, 0.2664, 0.4067], ["O", 0.5303, 0.3934, 0.7141], ["O", 0.0469, 0.9731, 0.883], ["Hf", 0.0877, 0.9031, 0.716], ["O", 0.9939, 0.1461, 0.2154], ["O", 0.9698, 0.4997, 0.7982], ["O", 0.169, 0.3344, 0.2683], ["Hf", 0.8267, 0.215, 0.8113], ["Hf", 0.9222, 0.1659, 0.5273], ["N", 0.168, 0.7184, 0.9874], ["Hf", 0.9984, 0.7836, 0.9808], ["Y", 0.6485, 0.8852, 0.8014], ["O", 0.3402, 0.3213, 0.4292], ["O", 0.9313, 0.6863, 0.5532], ["O", 0.5784, 0.301, 0.4727], ["O", 0.9887, 0.7604, 0.7946], ["Y", 0.6517, 0.7105, 0.0433], ["Hf", 0.4752, 0.2235, 0.3307], ["O", 0.3313, 0.8821, 0.0717], ["O", 0.6706, 0.5748, 0.4174], ["Hf", 0.6136, 0.5064, 0.839], ["Hf", 0.0797, 0.678, 0.4294], ["Hf", 0.8336, 0.8508, 0.5234], ["O", 0.9889, 0.5508, 0.336], ["O", 0.7334, 0.0685, 0.8538], ["O", 0.5539, 0.1748, 0.0091], ["Hf", 0.2714, 0.9059, 0.4364], ["Hf", 0.3868, 0.0593, 0.0357], ["O", 0.1559, 0.7909, 0.5678], ["Hf", 0.9481, 0.9588, 0.2774], ["O", 0.6451, 0.7481, 0.2387], ["N", 0.345, 0.1432, 0.8702], ["Hf", 0.5938, 0.143, 0.5698], ["O", 0.7314, 0.8768, 0.9784], ["O", 0.463, 0.9327, 0.8852], ["O", 0.3721, 0.1591, 0.195], ["O", 0.7469, 0.364, 0.8778], ["Hf", 0.3065, 0.6621, 0.6197], ["Hf", 0.1866, 0.1504, 0.2685], ["O", 0.7546, 0.1841, 0.6403], ["O", 0.226, 0.3283, 0.6828], ["N", 0.8616, 0.4124, 0.17], ["O", 0.7683, 0.0068, 0.2151], ["O", 0.2699, 0.8612, 0.7716], ["Hf", 0.8674, 0.6343, 0.7187], ["O", 0.6631, 0.842, 0.4523], ["O", 0.4195, 0.6244, 0.3001], ["Hf", 0.6949, 0.0497, 0.0396], ["Hf", 0.5262, 0.7053, 0.4232], ["O", 0.7609, 0.7852, 0.677], ["O", 0.9497, 0.9722, 0.6241], ["O", 0.427, 0.86, 0.3204], ["O", 0.5704, 0.0764, 0.4035], ["N", 0.8796, 0.664, 0.0778], ["O", 0.3208, 0.0926, 0.4029], ["O", 0.9712, 0.2562, 0.6846], ["O", 0.5542, 0.9943, 0.666], ["O", 0.6575, 0.5027, 0.0469], ["Hf", 0.3773, 0.017, 0.7403], ["O", 0.8537, 0.0175, 0.433], ["Hf", 0.8238, 0.2458, 0.2329], ["Hf", 0.3779, 0.3096, 0.8007], ["O", 0.5463, 0.6953, 0.8623], ["Hf", 0.3584, 0.772, 0.9082], ["N", 0.4589, 0.5777, 0.5465], ["Hf", 0.0246, 0.0924, 0.021], ["O", 0.3941, 0.8058, 0.5395], ["O", 0.4198, 0.1827, 0.6392], ["O", 0.9162, 0.7933, 0.3547], ["Hf", 0.3171, 0.7416, 0.1951], ["O", 0.2129, 0.5618, 0.4832], ["O", 0.0944, 0.2012, 0.4614], ["Hf", 0.2366, 0.5493, 0.0002], ["O", 0.6384, 0.2433, 0.2173], ["O", 0.1921, 0.1044, 0.084], ["O", 0.9992, 0.2315, 0.9015], ["O", 0.0538, 0.4652, 0.0158], ["O", 0.3978, 0.6466, 0.0415], ["O", 0.9862, 0.9252, 0.1016], ["O", 0.4726, 0.4042, 0.9354], ["Hf", 0.6024, 0.4658, 0.5499], ["O", 0.1157, 0.9949, 0.3408], ["O", 0.4496, 0.3864, 0.2259], ["Hf", 0.5592, 0.3489, 0.082], ["O", 0.721, 0.524, 0.674], ["O", 0.2227, 0.0302, 0.6214], ["N", 0.1913, 0.781, 0.3266], ["Y", 0.8112, 0.6184, 0.2751], ["O", 0.3112, 0.6204, 0.7926], ["O", 0.5448, 0.9786, 0.1325], ["Hf", 0.2495, 0.2058, 0.5459], ["O", 0.839, 0.1638, 0.0501]]}, "run_times": ["r²SCAN and HSE06 on the channel's crystal in our DFT code (8 atoms): 8 s on 16 vCPUs (Intel Xeon).", "melt, quench and vibrations of the glass with PET-MAD, 6 runs (100 atoms): 1,628 to 2,664 s each on 4 vCPUs (AMD EPYC).", "r²SCAN relaxation of the glass in our DFT code, 6 runs (100 atoms): 300 to 1,150 s each on 16 vCPUs (Intel Xeon).", "levels of the glass in our DFT code, once with HSE06 and twice with dielectric-dependent PBE0, 6 runs (100 atoms): 595 to 1,118 s each on 16 vCPUs (Intel Xeon).", "melt and quench of the insulator on the channel with PET-MAD, 10 runs (271 atoms): 1,139 to 1,731 s each on 16 vCPUs (AMD EPYC).", "r²SCAN relaxation of the stack in our DFT code, 10 runs (367 atoms): 329 to 711 s each on 16 vCPUs (Intel Xeon)."]}